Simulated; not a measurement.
{"formula": "Mn3In2Sb3O14", "space_group": "C2/m", "property": "relaxed structure and formation energy", "method": {"name": "r²SCAN+U (U = 1.7 eV on Mn)", "program": "dft", "known_error": "On oxides and halides with a U in our tests, it missed measured formation enthalpies by 0.03 eV per atom and volumes by 1% on average. Its competing phases and elements may have used one too. Put on one zero, their energies agreed within 0.13 meV per atom in nine of ten, but about one magnetic run in fifty ended in another state."}, "notes": ["A learned potential took the relaxation's first steps, and DFT finished it. No distortion of lower symmetry was looked for, except any that an order of spins or orbitals brings, so the crystal may be unstable against one.", "The values with spin–orbit coupling rest on a further run, with no atom moved and the spins started along c. All the others leave it out.", "The hull is built from a list of measured and predicted phases of these elements, in the same method. Most of those were relaxed by a learned potential and then loosely by DFT, which in a few left the potential's cell as it was.", "The energies of the metals with a U, and of O₂, F₂ and Cl₂, each have a shift that is fitted to measured formation enthalpies.", "A label such as Mn1 counts that element's sites, in the structure's order.", "In our tests on oxides of divalent Mn or Ni, the gap in r²SCAN with a U was mostly too narrow, by up to 1.8 eV.", "r²SCAN+U can choose the wrong magnetic order, or give one to a crystal that really has none."], "caution": "Some of these results are doubtful; see the notes after them.", "values": {"formation_energy_eV_per_atom": -1.836, "energy_above_hull_meV_per_atom": 40, "band_gap_eV": 1.03, "gap_is_direct": true, "least_direct_gap_eV": 1.03, "density_g_per_cm3": 6.31, "volume_Å3_per_atom": 11.77, "magnetic_order": "ferrimagnetic", "kind_of_order_is_decided_in_this_method": false, "net_moment_μB_per_formula_unit": 4.0, "formation_energy_with_spin_orbit_eV_per_atom": -1.829, "band_gap_with_spin_orbit_eV": 1.04, "dimensions_of_bonding": 3, "is_polar": false, "nearest_neighbours_Å": {"Mn–O": 1.93, "Sb–O": 1.93, "In–O": 2.16}, "neighbours": {"Mn1": "8 O (2 at 2.29, 2 at 2.36 and 4 at 2.51 Å)", "Mn2": "6 O (4 at 1.93 and 2 at 2.18 Å) [MnO₆ octahedron, uneven bonds, angles 79 to 101°]", "Mn3": "8 O (2 at 2.15, 4 at 2.42 and 2 at 2.64 Å, the nearest two 180° apart)", "In": "8 O at 2.16 to 2.57 Å", "Sb1 and Sb2": "6 O at 1.93 to 1.98 Å [SbO₆ octahedron, angles 81 to 99°]", "O1": "2 Mn at 2.15 and 2.29 Å and 2 In at 2.16 Å", "O2": "2 Sb at 1.95 Å (131° apart) and 2 Mn at 2.36 and 2.64 Å", "O3": "1 Sb at 1.93 Å, 1 Mn at 2.18 Å and 2 In at 2.35 Å", "O4": "2 Sb at 1.97 and 1.98 Å (134° apart), 1 Mn at 2.42 Å and 1 In at 2.57 Å", "O5": "2 Mn at 1.93 and 2.51 Å, 1 Sb at 1.96 Å and 1 In at 2.49 Å"}, "shortest_distances_of_other_pairs_Å": {"Mn–In": 3.52, "Mn–Sb": 3.52, "In–Sb": 3.52, "Mn–Mn": 3.55, "In–In": 3.55, "Sb–Sb": 3.55}, "lowest_mixture_of_other_formulas": [{"formula": "InSbO4", "space_group": "P2_1/c", "share_of_atoms": 0.409, "formation_energy_eV_per_atom": -1.822, "structure_is_from": "Alexandria"}, {"formula": "Mn2InSbO6", "space_group": "P1", "share_of_atoms": 0.227, "formation_energy_eV_per_atom": -1.922, "structure_is_from": "the Materials Project"}, {"formula": "MnSb2O6", "space_group": "P321", "share_of_atoms": 0.204, "formation_energy_eV_per_atom": -1.791, "structure_is_from": "the Materials Project"}, {"formula": "Mn3O4", "space_group": "I4_1/amd", "share_of_atoms": 0.159, "formation_energy_eV_per_atom": -2.061}], "energy_above_that_mixture_meV_per_atom": 40}, "structure": {"cell": {"a": 12.165, "b": 7.097, "c": 7.252, "beta": 124.18}, "sites": [["Mn", "2a", 0, 0, 0], ["Mn", "2b", 0, 0.5, 0], ["Mn", "2c", 0, 0, 0.5], ["In", "4f", 0.25, 0.25, 0.5], ["Sb", "2d", 0, 0.5, 0.5], ["Sb", "4e", 0.25, 0.25, 0], ["O", "4i", 0.1271, 0, 0.3815], ["O", "4i", 0.1701, 0, 0.9372], ["O", "4i", 0.4034, 0, 0.6392], ["O", "8j", 0.119, 0.289, 0.6782], ["O", "8j", 0.1285, 0.3009, 0.0901]], "relaxed_in": "r²SCAN+U (U = 1.7 eV on Mn)", "before_relaxation": {"source": "a calculated one from the Materials Project", "space_group": "C2/m", "cell": {"a": 12.332, "b": 7.184, "c": 7.359, "beta": 124.26}, "sites": [["Mn", "2a", 0, 0, 0], ["Mn", "2b", 0, 0.5, 0], ["Mn", "2c", 0, 0, 0.5], ["In", "4f", 0.25, 0.25, 0.5], ["Sb", "2d", 0, 0.5, 0.5], ["Sb", "4e", 0.25, 0.25, 0], ["O", "4i", 0.127, 0, 0.3805], ["O", "4i", 0.1684, 0, 0.9334], ["O", "4i", 0.4056, 0, 0.6432], ["O", "8j", 0.1201, 0.2881, 0.6763], ["O", "8j", 0.1273, 0.2986, 0.0876]]}}, "notes_on_the_results": {"notes": ["Through its 8 O, Mn1 shares edges with 4 Mn, 4 In and 4 Sb. Through its 6 O, Mn2 shares edges with 2 Mn and 4 In, and corners with 6 Sb. Through its 8 O, Mn3 shares edges with 2 Mn, 4 In and 6 Sb. Through its 8 O, In shares edges with 6 Mn, 2 In and 4 Sb. Through its 6 O, Sb1 shares edges with 2 Mn and 4 In, and corners with 2 Mn and 4 Sb (Sb–O–Sb 134°). Through its 6 O, Sb2 shares edges with 4 Mn and 2 In, and corners with 2 Mn and 4 Sb (Sb–O–Sb 131 to 134°).", "The formation energy is relative to Mn's fitted energy, tetragonal In, rhombohedral Sb and O₂'s fitted energy.", "No other structure of this formula was found to lie lower.", "The magnetic order is undecided, since the lowest states are too close to rank with confidence.", "Occupations of the d shells' natural orbitals, out of 1 for each spin, with U = 1.7 eV on Mn: Mn1, majority 1.00 × 4, 0.99 and minority 0.07, 0.05, 0.04, 0.02, 0.01; Mn2, majority 0.99 × 3, 0.98, 0.44 and minority 0.25, 0.15, 0.08, 0.05 × 2; Mn3, majority 1.00 × 4, 0.99 and minority 0.09, 0.04, 0.03, 0.02 × 2.", "The electrons with a U may settle in several states, and this is the lowest that a search found in this cell.", "The band gap is direct, at Γ. Both edges of the gap belong to the majority spin."]}, "run_times": {"relaxation_and_ground_state": ["The learned potential PET-OMat, first guess at the structure, which DFT may not use (22 atoms): 11 s on 4 vCPUs (AMD EPYC).", "r²SCAN+U single point, 23 runs (spin-polarised): from 8 s (22 atoms, 4×4×4 k-mesh, light settings) to 36 s (44 atoms, 32 k-points, light settings) on 16 vCPUs (AMD EPYC), summing to 8.0 min.", "r²SCAN+U single point, 2 runs (22 atoms, 24 k-points, spin-polarised, light settings): 13 to 15 s each on 4 vCPUs (AMD EPYC).", "r²SCAN+U search for the lowest filling of the orbitals, 2 runs (22 atoms, 2×2×2 k-mesh, spin-polarised, light settings): 14 to 69 s each on 4 vCPUs (AMD EPYC).", "r²SCAN+U relaxation (22 atoms, 4×4×4 k-mesh, spin-polarised, 8 steps): 31 s on 16 vCPUs (AMD EPYC).", "r²SCAN+U single point with band energies, 3 runs (22 atoms, spin-polarised): from 10 s (24 k-points, bands at 13 k-points) to 36 s (144 k-points, bands at 78 k-points) on 16 vCPUs (AMD EPYC), summing to 62 s.", "r²SCAN+U+SOC single point with band energies (22 atoms, 24 k-points, bands at 13 k-points): 2.4 min on 16 vCPUs (AMD EPYC).", "Together these used 3.3 vCPU-hours."]}}